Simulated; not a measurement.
{"formula": "La2CuCoO6", "space_group": "R-3", "property": "dielectric response", "method": {"name": "r²SCAN+U (U = 2.3 eV on Co) finite displacements for the vibrations and the Born charges, by forces and Berry phases, and PBEsol+U (U = 3.32 eV on Co and 7 eV on Cu) perturbation theory for the electronic permittivity, at 0 K, in its magnetic order", "program": "dft", "known_error": "In our tests on magnetic insulators, nearly all with a U, PBEsol's electronic permittivity on its own structures was typically 17% above the measured one (17 crystals, whose mean errors ran from 5 to 40%), and in CrN, where it stood in as it does here, both permittivities were about 35% above those of one measured film."}, "notes": ["The indices and the reflectance, at normal incidence, hold well below the gap and above the vibrations, and the polarisability is by Clausius and Mossotti's relation. A single permittivity is a mean over directions, and the single index and the reflectance follow from the mean electronic permittivity. The principal indices are listed lowest first, and the birefringence is their spread.", "Tensors have x along a and y in the plane of a and b, and a Born tensor is that of the atom at its site's listed position, with a row for each direction of the field.", "The listed frequencies are harmonic, at Γ and transverse, with each degenerate set given once, and a negative one is imaginary. Stability away from Γ wasn't calculated.", "The remaining notes are on the crystal's structure and ground state.", "r²SCAN binds monovalent Cu in oxides too weakly against divalent Cu and the metal, by about 0.1 eV for each Cu atom in our test against measurement. So it makes Cu₂O unstable against CuO and Cu, though the real one is stable.", "r²SCAN+U can choose the wrong magnetic order, or give one to a crystal that really has none."], "caution": "Some of these results are doubtful; see the notes after them.", "values": {"static_permittivity": null, "electronic_permittivity": 22.7, "ionic_permittivity": null, "refractive_index": 4.76, "principal_refractive_indices": [4.763, 4.764, 4.764], "birefringence": 0.001, "reflectance_below_the_gap": 0.426, "electronic_polarisability_Å3_per_formula_unit": 24.4, "static_permittivity_tensor": null, "electronic_permittivity_tensor": [[22.7, 0, 0], [0, 22.7, 0], [0, 0, 22.7]], "born_charges_e": [{"site": "La", "mean": 4.31, "tensor": [[4.46, -0.21, 0], [0.21, 4.46, 0], [0, 0, 4.02]]}, {"site": "Cu", "mean": 2.82, "tensor": [[2.85, -0.67, 0], [0.67, 2.85, 0], [0, 0, 2.77]]}, {"site": "Co", "mean": 4.88, "tensor": [[4.79, -0.04, 0], [0.04, 4.79, 0], [0, 0, 5.07]]}, {"site": "O", "mean": -2.72, "tensor": [[-3.04, -0.01, 0.68], [-0.39, -2.48, 0.54], [0.84, 0.3, -2.65]]}], "infrared_active_frequencies_cm-1": [130, 158, 250, 290, 306, 308, 339, 371, 528, 568], "permittivity_that_each_adds": null, "other_optical_frequencies_cm-1": [-97, 100, 121, 229, 263, 357, 421, 619], "highest_polar_longitudinal_frequency_cm-1": 587}, "structure": {"cell": {"a": 5.54, "c": 13.146}, "sites": [["La", "6c", 0, 0, 0.2498], ["Cu", "3a", 0, 0, 0], ["Co", "3b", 0, 0, 0.5], ["O", "18f", -0.0001, 0.4405, 0.2491]], "relaxed_in": "r²SCAN+U (U = 2.3 eV on Co)", "starting_structure": "a calculated one from the Alexandria database"}, "ground_state": {"method": "r²SCAN+U", "program": "dft", "energy_above_hull_meV_per_atom": 3, "magnetic_order": "ferrimagnetic"}, "notes_on_the_results": {"notes": ["Perturbation theory here doesn't take r²SCAN with spin, so the electronic permittivity is PBEsol+U's, on the same structure. HSE06 gave no electronic permittivity. In HSE06 the crystal doesn't keep its magnetic order. So PBEsol stood in for HSE06, with a U of 3.32 eV on Co and 7 eV on Cu. In our tests PBEsol+U's value was 8 to 34% above HSE06's in seven magnets, and 81% in one with a narrow gap, so it doesn't compare well with another crystal's in HSE06.", "The static permittivity is too unsure to count as a result. A vibration at Γ is imaginary, at 97i cm⁻¹, so in r²SCAN+U the crystal would distort, unless zero-point motion or heat holds it. The ions' response holds only at a minimum. As calculated, the static permittivity would be 41.1 in the plane of a and b and 50.1 along c, with a mean of 44.1.", "The lowest optical vibration's kinetic energy is 95% O, and the highest one's 100% O.", "With so narrow a gap the electronic permittivity can be far off.", "Whether it has a gap depends on its magnetic state, since it is a metal in at least one other that was tried.", "The structure's symmetry forbids piezoelectricity.", "A comparison in PBEsol, with a U of 3.32 eV on Co and 7 eV on Cu, on the crystal relaxed again, gave no result. In PBEsol+U the crystal has no gap, so it screens a steady field completely. That relaxation, and any run in PBEsol with phonons or Berry phases, count in this record's times, but not in its values.", "The remaining notes are on the crystal's structure and ground state.", "The crystal has moments on Cu, which has no U, and in our tests on such compounds the gap in r²SCAN+U was typically a third of HSE06's."]}, "run_times": {"this_property": ["r²SCAN+U finite-difference Γ-point phonons with their ground state (10 atoms, 6×6×6 k-mesh, spin-polarised): 3.5 min on 16 vCPUs (AMD EPYC).", "r²SCAN+U single point with Berry-phase polarisation (10 atoms, 7×7×7 k-mesh, spin-polarised): 20 s on 4 vCPUs (AMD EPYC).", "r²SCAN+U single point with Berry-phase polarisation, 10 runs (10 atoms, 7×7×7 k-mesh, spin-polarised): 34 to 54 s each on 16 vCPUs (AMD EPYC), summing to 7.2 min.", "HSE06 single point (10 atoms, 4×4×4 k-mesh, spin-polarised): 82 s on 16 vCPUs (AMD EPYC).", "PBEsol+U single point, 20 runs (10 atoms, spin-polarised): from 6 s (50 k-points, light settings) to 21 s (400 k-points) on 4 vCPUs (AMD EPYC), summing to 4.0 min.", "PBEsol+U single point (10 atoms, 9×9×9 k-mesh, spin-polarised): 16 s on 16 vCPUs (AMD EPYC).", "PBEsol+U search for the lowest filling of the orbitals, 3 runs (10 atoms, 3×3×3 k-mesh, spin-polarised, light settings): 4 to 28 s each on 4 vCPUs (AMD EPYC), summing to 37 s.", "PBEsol+U single point with band energies, 8 runs (10 atoms, spin-polarised): from 10 s (9×9×9 k-mesh, bands at 15 k-points) to 23 s (9×9×9 k-mesh, bands at 586 k-points) on 16 vCPUs (AMD EPYC), summing to 2.0 min.", "PBEsol+U single point with band energies, 2 runs (10 atoms, 7×7×7 k-mesh, spin-polarised): 16 s (bands at 15 k-points) and 20 s (bands at 41 k-points) on 4 vCPUs (AMD EPYC).", "PBEsol+U DFPT permittivity and Born charges with their ground state (10 atoms, 7×7×7 k-mesh, 12×12×12 non-uniform k-mesh for the field's response in a reduced basis, spin-polarised): 6.5 min on 16 vCPUs (AMD EPYC).", "PBEsol+U relaxation (10 atoms, 162 k-points, spin-polarised, 6 steps): 15 s on 16 vCPUs (AMD EPYC).", "Together these used 6.0 vCPU-hours."]}}